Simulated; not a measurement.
{"step": "Rh(MeCp)* → Rh(cyclo[C(CH2)CHCHCHCH])* + H*", "abbreviations": {"MeCp": "methylcyclopentadienyl, C6H7"}, "face": "Rh(211)", "about": "Part of a network of reactions for the thermal atomic layer deposition of Rh on itself. The slab was cut from the crystal at rev-vdW-DF2's lattice (a = 3.811 Å), and is 8.4 Å thick, with its lowest 50% of atoms held. It has (111) terraces three atoms wide, between (100) steps. In rev-vdW-DF2's tests of this slab with Cl, CO and an adatom, a finer k-mesh than the energies' moved an energy of adsorption by up to 0.02 eV (1.3%), a wider cell (where the site was the same) by 0.006 eV (0.4%), and more held layers by 0.03 eV (1.7%), where the percentages are of those energies' mean size. The clean slab has no moment in rev-vdW-DF2, but r²SCAN+rVV10 has a magnetic state that is 2 meV an atom lower, which isn't used.", "method": "Plane-wave PAW DFT in our DFT code. rev-vdW-DF2 made the structures and vibrations, from starts that learned potentials proposed, and r²SCAN+rVV10, optB88-vdW and RPBE are single points on those structures. optB88-vdW is close kin to rev-vdW-DF2, so their agreement shows little, and RPBE has no dispersion, so it binds large fragments too weakly. A star marks what is adsorbed. Each fragment is alone in its cell on a clean face, where a film that grows is crowded and rough. Energies are electronic, with no zero-point energy unless they say so. The slab is Rh72, with its lowest 36 atoms held, in a cell of 1.07 nm² by 25 Å, with a dipole correction. Its k-mesh is 2×2 shifted for structures and 3×3 for energies, which are extrapolated from a Gaussian smearing of 0.2 eV. Each energy had a search for lower electronic states. rev-vdW-DF2's also tested for a magnet, and the other methods have spin only where it found one. Wavenumbers are with the slab held still, so by the reduced mass the stretch of a bond to one of its atoms is too low, by up to about half where that atom is much the lighter. Reactants and products are each at their lowest found, and apart, from runs that aren't among those timed here. Atoms count as bonded within 1.22 times the sum of their covalent radii plus 0.1 Å, and hollows of different stacking aren't told apart.", "search": "The learned potential PET-MAD began 18 scans and 40 guesses with the bonds half made, and refined the lowest, which it also tried at 24 other places. Another learned potential climbed from 32 copies of the lowest tops. DFT tried 3 of the lowest paths, and a lower one may exist. Moves between sites and conformers are taken to be faster than the step. One calculator jumped between all these structures, which is the likely cause of any warning on its trajectory's energy.", "known_errors": ["Against 15 barriers of small molecules on Ru, Rh, Ir and NiAl, derived from measurements (three are those of functionals that match molecular beams, one of them RPBE), the mean absolute error was 0.41 eV (46% of the mean size) in rev-vdW-DF2, 0.50 (55%) in r²SCAN+rVV10, 0.35 (39%) in optB88-vdW and 0.16 (18%) in RPBE. On average rev-vdW-DF2 put the 7 from the gas 0.56 eV (77%) too low, the 5 splittings on the surface 0.29 eV (31%) too low and the 3 recombinations 0.28 eV (22%) too high. In rev-vdW-DF2, 29 differences between them of over 0.2 eV (0.87 on average) were 58% off, and 86% had the right sign. So rev-vdW-DF2 missed our pass mark (0.2 eV and 25%, with differences under 50% off and 85% right in sign). RPBE met it. Trends between faces are barely tested. No measured case had a halogen, a precursor or a large ligand, or was on Mo or a silicide.", "In all 26 whole reactions that were checked against tabulated enthalpies (of metal halides, carbonyls and RuO₄), all four methods put the way from the gaseous precursor to the film too far uphill, by a mean 1.6 to 1.9 eV a molecule (47% to 57% of the mean size). Their spread doesn't show this error, and how it's shared among the steps is unknown.", "A random 162 steps were searched again on PET-MAD alone, about three times as hard and from another seed. In rev-vdW-DF2 its top was over 0.1 eV lower (about 14% of a typical barrier) in 24, and that much higher in 11. Only 10 of the lower ones were converged saddles that lead to the products, and those were at most 0.5 eV lower.", "As a test of the program alone, VASP made r²SCAN+rVV10 single points on the same structures for 1099 steps of smaller fragments without spin. Its barriers differed from our DFT code's by a mean 0.004 eV (0.6% of their mean size), and by at most 0.03."], "outcome": "The top is a saddle that was converged on DFT's forces, with a negative curvature along its mode. DFT relaxations from its two sides gave the structures before and after it. Those could stop at 0.05 eV/Å, so either may be a shelf and no true minimum.", "top_above_the_reactants_eV": {"rev-vdW-DF2": 0.55, "r²SCAN+rVV10": 0.57, "optB88-vdW": 0.62, "RPBE": 0.66, "range": "0.11 eV, 18% of their mean size (0.07 eV without RPBE)"}, "reaction_energy_eV": {"rev-vdW-DF2": -0.37, "r²SCAN+rVV10": -0.46, "optB88-vdW": -0.3, "RPBE": -0.11, "range": "0.35 eV, 113% of their mean size (0.16 eV without RPBE)", "signs": "agree"}, "rates": {"about": "By transition-state theory, at kT/h over the highest in free energy of the top and the two sides, with no tunnelling, diffusion or count of equivalent paths. Where two fragments meet, a constant is per site, and is to be multiplied by both coverages. The adsorbate's atoms vibrate harmonically on a rigid slab, with imaginary modes and those under 50 cm⁻¹ raised to that, which understates the entropy of what is loosely bound.", "°C": [200, 300, 400], "forward": {"rev-vdW-DF2_zero_point_change_to_the_top_eV": -0.15, "rev-vdW-DF2_prefactor_over_the_top_at_300_°C_per_s": "4.9e+12", "log10_rate_constant_per_s": {"rev-vdW-DF2": [8.4, 9.2, 9.8], "r²SCAN+rVV10": [8.1, 9.0, 9.6], "optB88-vdW": [7.7, 8.6, 9.3], "RPBE": [7.2, 8.2, 9.0], "range": [1.2, 1.0, 0.8], "range_without_RPBE": [0.7, 0.6, 0.5]}}, "backward": {"rev-vdW-DF2_zero_point_change_to_the_top_eV": -0.01, "rev-vdW-DF2_prefactor_over_the_top_at_300_°C_per_s": "2.3e+13", "log10_rate_constant_per_s": {"rev-vdW-DF2": [3.6, 5.4, 6.6], "r²SCAN+rVV10": [2.5, 4.4, 5.8], "optB88-vdW": [3.7, 5.5, 6.7], "RPBE": [5.2, 6.7, 7.7], "range": [2.7, 2.3, 1.9], "range_without_RPBE": [1.2, 1.1, 0.9]}}}, "in_rev-vdW-DF2": {"apart": {"Rh(MeCp)*": "Rh to 5 Rh; C to 1 Rh (×4)", "Rh(cyclo[C(CH2)CHCHCHCH])*": "Rh to 5 Rh; C to 1 Rh (×5)", "H*": "H to 2 Rh"}, "along_the_path": {"before": {"eV_against_the_top_on_the_structures_mesh": -0.48, "parting_C2–H4_Å": 1.12, "bonded": "Rh to 5 Rh; C to 1 Rh (×3)"}, "top": {"eV_against_the_top_on_the_structures_mesh": 0.0, "parting_C2–H4_Å": 1.57, "bonded": "Rh to 5 Rh; C to 1 Rh (×4); H to 1 Rh"}, "after": {"eV_against_the_top_on_the_structures_mesh": -0.77, "parting_C2–H4_Å": 2.54, "bonded": "Rh to 5 Rh; C to 1 Rh (×4); H to 2 Rh"}}, "at_the_top": {"bonds_to_the_slab_Å": {"Rh1–Rh(s)": [2.58, 2.6, 2.61, 2.68, 2.7], "C2–Rh(s)": [2.29], "H4–Rh(s)": [1.6], "C6–Rh(s)": [2.17], "C7–Rh(s)": [2.15], "C9–Rh(s)": [2.21]}, "own_bonds_Å": {"C2–C6": 1.48, "C6–C7": 1.45, "C7–C9": 1.47, "Rh1–C11": 2.16, "C9–C11": 1.47, "Rh1–C13": 2.19, "C6–C13": 1.47, "C11–C13": 1.43}, "bader_charge_e": -0.07, "bader_charges_e": {"Rh1": 0.11, "C2": -0.08, "C6": -0.06, "C7": -0.09, "C9": -0.1, "C11": -0.09, "C13": -0.09}, "work_function_eV": {"clean": 5.15, "with_it": 4.24}, "d_band_centre_of_the_bonded_atoms_when_clean_eV": -1.73, "largest_move_of_a_slab_atom_Å": 0.16, "wavenumbers_cm-1": "875i 84 97 105 115 146 169 233 318 328 334 377 462 573 579 650 712 725 739 768 812 849 870 941 959 1009 1019 1112 1163 1205 1268 1280 1333 1374 1401 1995 2956 3024 3040 3077 3079 3093", "structure_Å": "Rh1 0.00 0.00 0.77; C2 -3.90 0.35 2.27; H3 -3.83 1.12 3.06; H4 -4.29 1.64 1.46; H5 -4.79 -0.27 2.44; C6 -2.65 -0.42 2.16; C7 -2.54 -1.86 1.98; H8 -3.38 -2.55 2.06; C9 -1.14 -2.27 2.18; H10 -0.89 -3.25 2.59; C11 -0.42 -1.06 2.60; H12 0.52 -1.09 3.16; C13 -1.31 0.07 2.53; H14 -1.14 1.04 3.00; Rh(s) 1.10 -0.91 -1.42; Rh(s) -1.02 0.85 -1.44; Rh(s) 1.42 1.65 -0.66; Rh(s) -2.44 -0.91 0.06; Rh(s) -0.33 -2.59 0.15; Rh(s) -4.49 0.81 0.11"}}, "doubts": ["Some of these results are doubtful; see the notes after them."], "notes_on_the_results": {"doubts": ["Rh(MeCp)* has a ring that lies on the slab, and holds its Rh by only one carbon, so it's well on the way to splitting.", "Rh(cyclo[C(CH2)CHCHCHCH])* has a ring that lies on the slab, and holds its Rh by only one carbon, so it's well on the way to splitting."]}, "run_times": ["a search for a fragment's poses with the learned potential PET-MAD (86 atoms): 648 s on 16 vCPUs (AMD EPYC).", "a search for a step's saddles with the learned potential PET-MAD (86 atoms): 1,527 s on 16 vCPUs (AMD EPYC).", "rev-vdW-DF2 search for a saddle and its ends in our DFT code, with the learned potential PET-MAD choosing the steps (86 atoms): 1,690 s on 16 vCPUs (AMD EPYC).", "rev-vdW-DF2 relaxation of a slab in our DFT code (72 atoms): 34 s on 16 vCPUs (AMD EPYC).", "rev-vdW-DF2 single point on a slab in our DFT code, with a search for lower electronic states, 3 runs (72 to 86 atoms): 25 to 366 s each on 16 vCPUs (AMD EPYC).", "r²SCAN+rVV10 single point on a slab in our DFT code, with a search for lower electronic states, 2 runs (72 to 86 atoms): 122 to 206 s each on 16 vCPUs (AMD EPYC).", "optB88-vdW single point on a slab in our DFT code, with a search for lower electronic states, 2 runs (72 to 86 atoms): 38 to 52 s each on 16 vCPUs (AMD EPYC).", "RPBE single point on a slab in our DFT code, with a search for lower electronic states, 2 runs (72 to 86 atoms): 29 to 69 s each on 16 vCPUs (AMD EPYC, Intel Xeon).", "searches for saddles and their ends with a learned potential, and not DFT (86 atoms): 29 s on one shared H100.", "rev-vdW-DF2 force constants of an adsorbate by finite differences in our DFT code, 3 runs (86 atoms): 567 to 846 s each on 16 vCPUs (AMD EPYC, Intel Xeon)."]}